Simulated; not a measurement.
{"formula": "NbAuZnGa", "space_group": "Pmmm", "property": "Mössbauer parameters", "of": {"nucleus": "197Au"}, "method": {"name": "r²SCAN", "program": "dft", "known_error": "Those of linear gold(I) were 11 to 38% too small, and those of square-planar gold(III) up to 1.9 mm/s off, most of all where the measured one is near zero."}, "notes": ["Spin–orbit coupling is left out, which can move the gradients at and beside Au. In our tests it moved some heavy elements' by next to nothing, and Bi's in Bi₂Se₃ by over half.", "The line was fitted to shifts from −1.47 to +2.45 mm/s, so one outside that range may be further off."], "values": {"sites": {"Au": {"isomer_shift_mm_per_s": null, "quadrupole_splitting_mm_per_s": 3.0, "Vzz_1e21_V_per_m2": 28.2, "asymmetry": 0.17, "Vzz_axis": "along a"}}}, "structure": {"cell": {"a": 3.788, "b": 3.991, "c": 4.239}, "sites": [["Nb", "1a", 0, 0, 0], ["Au", "1g", 0, 0.5, 0.5], ["Zn", "1d", 0.5, 0, 0.5], ["Ga", "1f", 0.5, 0.5, 0]], "relaxed_in": "r²SCAN", "starting_structure": "a calculated one from the Alexandria database"}, "ground_state": {"method": "r²SCAN", "program": "dft", "energy_above_hull_meV_per_atom": 59, "magnetic_order": "none"}, "notes_on_the_results": {"notes": ["The parameters are for atoms at rest. Velocities are for the γ ray of 77.3 keV. The splitting has the sign of eQVzz, for the ground level's tabulated quadrupole moment Q of +547 mb (Stone, IAEA, INDC(NDS)-0833, 2021).", "At Au the isomer shift comes out as +3.50 mm/s.", "By Löwdin's projections in the DFT code, Au's d orbitals hold 9.61 electrons, and dxy + dx²−y² − (dxz + dyz)/2 − dz² is −0.06, with z along the axis of Vzz. These counts move charge from anions to cations, so they compare only between sites with like neighbours, and to about 0.03 electron. A positive imbalance makes Vzz more positive, but uneven p orbitals, which aren't counted, often outweigh it.", "The isomer shift is against a source in Pt, from the density at the nucleus by a straight line that is fitted to the measured shifts of 12 sites. It misses those by nearly a fifth of their range, so the shift isn't given as a value."]}, "run_times": {"this_property": ["r²SCAN single point with electric field gradients (4 atoms, 15,120 k-points): 2.0 min on 4 vCPUs (Intel Xeon).", "r²SCAN single point with electric field gradients on a coarser k-mesh as a check (4 atoms, 6,240 k-points): 44 s on 4 vCPUs (Intel Xeon).", "r²SCAN single point (4 atoms, 3,168 k-points): 41 s on 4 vCPUs (Intel Xeon).", "Together these used 14 vCPU-minutes."]}}